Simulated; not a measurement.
{"formula": "RbCdAsCl6", "space_group": "P312", "property": "Bader charges", "method": {"name": "r²SCAN+rVV10, with Bader's analysis of the density", "program": "our DFT code", "known_error": "In our tests on over 100 crystals, our DFT code's and VASP's mean charges of an element differed by 0.01 e in the median, and by about 0.3 e at most, in perchlorates, where our DFT code's match a calculation with all the electrons."}, "notes": ["A Bader charge is not an oxidation state: in a salt it's usually smaller, and in an alloy it also counts how the atoms share the space.", "Our own script averages the atoms' charges, and gives any maximum of the density on a bond between two like atoms of a non-metal or metalloid to those atoms.", "The remaining notes are on the crystal's structure and ground state.", "The gap of a halide in r²SCAN+rVV10 is typically 25 to 35% too narrow, by our tests."], "values": {"mean_charges_e": {"Rb": 0.89, "Cd": 1.23, "As": 1.38, "Cl": -0.58}, "mean_basin_volumes_Å3": {"Rb": 28.8, "Cd": 15.8, "As": 14.1, "Cl": 32.6}}, "structure": {"cell": {"a": 6.648, "c": 7.124}, "sites": [["Rb", "1a", 0, 0, 0], ["Cd", "1d", "1/3", "2/3", 0.5], ["As", "1f", "2/3", "1/3", 0.5], ["Cl", "6l", 0.3769, 0.0134, 0.2938]], "relaxed_in": "r²SCAN+rVV10", "starting_structure": "a calculated one from the Alexandria database"}, "ground_state": {"method": "r²SCAN+rVV10", "program": "our DFT code", "energy_above_hull_meV_per_atom": 69, "magnetic_order": "none"}, "notes_on_the_results": {"notes": ["The basins leave out 7% of the cell, where the density is under 0.001 electrons per bohr³."]}, "run_times": {"this_property": ["Our DFT code, r²SCAN+rVV10 single point with Bader charges (9 atoms, 150 k-points): 32 s on 4 vCPUs (Intel Xeon)."]}}